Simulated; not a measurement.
{"formula": "Sc3HfZr", "space_group": "C2/m", "property": "electric field gradients and quadrupole couplings", "method": {"name": "r²SCAN", "program": "dft", "known_error": "In our tests on 74 crystals, 83 quadrupole couplings of various elements lay typically 10% from the measured ones, and within 25% four times in five, though small ones can be far off."}, "notes": ["The gradients are for atoms at rest. Vzz is the tensor's principal value of largest size. A coupling is the size of eQVzz/h, for the isotope's tabulated quadrupole moment Q (Stone, IAEA, INDC(NDS)-0833, 2021). A site's number counts its element's sites in the structure's order.", "Spin–orbit coupling is left out, which can move the gradients at and beside Hf. In our tests it moved some heavy elements' by next to nothing, and Bi's in Bi₂Se₃ by over half."], "caution": "Some of these results are doubtful; see the notes after them.", "values": {"sites": {"Sc1": {"Vzz_1e21_V_per_m2": 0.97, "asymmetry": 0.64, "Vzz_axis": "at 45° to its shortest bond (to Zr)", "isotope": "45Sc", "quadrupole_coupling_size_MHz": 5.14, "highest_NQR_line_MHz": 1.05}, "Sc2": {"Vzz_1e21_V_per_m2": -1.49, "asymmetry": 0.87, "Vzz_axis": "at 86° to its shortest bond (to Sc)", "isotope": "45Sc", "quadrupole_coupling_size_MHz": 7.94, "highest_NQR_line_MHz": 1.56}, "Sc3": {"Vzz_1e21_V_per_m2": 0.95, "asymmetry": 0.97, "isotope": "45Sc", "quadrupole_coupling_size_MHz": 5.06, "highest_NQR_line_MHz": 0.975}, "Hf": {"Vzz_1e21_V_per_m2": 5.82, "asymmetry": 0.94, "isotope": "177Hf", "quadrupole_coupling_size_MHz": 475, "highest_NQR_line_MHz": 92.1}, "Zr": {"Vzz_1e21_V_per_m2": 6.25, "asymmetry": 0.58, "isotope": "91Zr", "quadrupole_coupling_size_MHz": 26.6, "highest_NQR_line_MHz": 7.55}}}, "structure": {"cell": {"a": 15.024, "b": 3.191, "c": 10.929, "beta": 114.18}, "sites": [["Sc", "4i", 0.1207, 0, 0.2337], ["Sc", "4i", 0.165, 0, 0.5468], ["Sc", "4i", 0.2126, 0, 0.8546], ["Hf", "4i", 0.4752, 0, 0.3481], ["Zr", "4i", 0.4285, 0, 0.0496]], "relaxed_in": "r²SCAN", "starting_structure": "a calculated one from the Alexandria database"}, "ground_state": {"method": "r²SCAN", "program": "dft", "energy_above_hull_meV_per_atom": 65, "magnetic_order": "none"}, "notes_on_the_results": {"notes": ["At Hf and Zr, a coarser mesh of k-points may change the gradient by up to a quarter, or by 0.04 × 10²¹ V/m² where it is small.", "Where the asymmetry is near 1, Vzz's sign and axis say little."]}, "run_times": {"this_property": ["r²SCAN single point with electric field gradients, 2 runs (10 atoms): 34 s (800 k-points) and 54 s (1,701 k-points) on 16 vCPUs (AMD EPYC)."]}}